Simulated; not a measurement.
{"series": "a molecule that passivates one dangling bond and frees an H atom (at H109, a dangling bond on Ge, backed by three Si) in a stack of SiO₂ on relaxed Si₀.₇₅Ge₀.₂₅(001), by the molecule", "what_changes": "the molecule", "about": "These values are gathered from the members' own records, and the series may have further members that aren't given here. A pair of members is compared in the methods that have both. The methods disagree on it if two put it in opposite orders, each by more than any stated margin, and it's otherwise too close to tell if one is within that margin. Signs are counted likewise. A percentage is null where the mean size is within the margin. Agreement between methods doesn't show that they're right.", "quantities": [{"quantity": "the barrier from the start, in eV", "methods_and_checks": ["Plane-wave PAW DFT, with waves that fade out about a cutoff of 510 eV and end at 561, the one k-point (¼, ¼, ¼) and 0.01 eV of Gaussian smearing. A learned potential proposed each route, and r²SCAN and HSE06 each relaxed its ends and its elastic band, unless a member's note says otherwise. The other hybrids are single points on HSE06's path, and the other functionals on r²SCAN's. Each member has its own lowest route, so the partner atoms can differ, as well as what the series changes. A route has a start and an end. Each is this route's own local minimum, with the reactants or the products side by side, and their lowest form can lie well under it. A site alone was relaxed once from the clean stack's structure, with no search for lower forms. Against 10 measured activation energies of H₂'s reaction with dangling bonds and of the H's loss, with zero-point terms, HSE06 was 0.35 eV off on average (16% of their size). That missed our marks, but beat predicting no change between like cases. The others' mean misses were: HISS 0.36 eV (17%), r²SCAN 0.39 eV (18%). At the Si and Ge of a channel, its barriers counted from H₂ in the gas were on average 0.33 eV too low (21%), and its energies to free an H atom 0.48 eV too high (18%). Some of the measured barriers count from H₂ dissolved in the oxide, which could move that first error by 0.1 eV (6%) either way. Those are all in Si, SiGe, SiC or SiO₂, and no other material's, passivant's or step's energy was checked. On SiO₂ on relaxed Si₀.₇₅Ge₀.₂₅(001): The alloy's order has two planes of pure Si and two of half Ge in turn, which a trend with depth will follow."], "members": [{"member": "HF", "note": "In HSE06 and r²SCAN the H that is given off ends bonded to Si15, and not as a free atom. In r²SCAN another route's end, with the products placed otherwise, lies 0.06 eV under this one's, so the barrier from there is that much higher.", "HSE06": 1.32, "HISS": 1.46, "LC-ωPBE": 1.45, "r²SCAN": 1.26, "r²SCAN+rVV10": 1.26, "RPBE": 1.18}, {"member": "H₂", "note": "In HSE06 and r²SCAN the H that is given off ends bonded to Si15, and not as a free atom. In r²SCAN another route's start, with the reactants placed otherwise, lies 0.62 eV under this one's, so the barrier from there is that much higher.", "HSE06": 0.28, "HISS": 0.39, "LC-ωPBE": 0.51, "r²SCAN": 0.18, "r²SCAN+rVV10": 0.19, "RPBE": 0.14}, {"member": "H₂O", "note": "In HSE06 and r²SCAN the H that is given off ends bonded to Si15, and not as a free atom. In HSE06 the program warned that an end may lie above its minimum, which would make the barrier from it too low. In HSE06 the path dips at least 0.15 eV under its start on that side of the top, so the barrier from that dip is higher. In r²SCAN another route's start, with the reactants placed otherwise, lies 0.15 eV under this one's, so the barrier from there is that much higher.", "HSE06": 1.02, "HISS": 1.11, "LC-ωPBE": 1.01, "r²SCAN": 0.94, "r²SCAN+rVV10": 0.94, "RPBE": 0.95}], "agreement": {"margin": 0.05, "all methods": {"on_each_member's_sign": {"agree": 3, "disagree": 0}, "on_each_pair's_order": {"agree": 3, "disagree": 0}}, "HISS against HSE06": {"on_each_member's_sign": {"agree": 3, "disagree": 0}, "on_each_pair's_order": {"agree": 3, "disagree": 0}, "mean_difference": 0.113, "mean_absolute_difference_as_percent_of_the_mean_size": 13.0, "mean_absolute_difference_in_changes_between_members_as_percent_of_their_mean_size": 4.8}, "LC-ωPBE against HSE06": {"on_each_member's_sign": {"agree": 3, "disagree": 0}, "on_each_pair's_order": {"agree": 3, "disagree": 0}, "mean_difference": 0.117, "mean_absolute_difference_as_percent_of_the_mean_size": 14.1, "mean_absolute_difference_in_changes_between_members_as_percent_of_their_mean_size": 23.1}, "r²SCAN against HSE06": {"on_each_member's_sign": {"agree": 3, "disagree": 0}, "on_each_pair's_order": {"agree": 3, "disagree": 0}, "mean_difference": -0.08, "mean_absolute_difference_as_percent_of_the_mean_size": 9.2, "mean_absolute_difference_in_changes_between_members_as_percent_of_their_mean_size": 3.8}, "r²SCAN+rVV10 against HSE06": {"on_each_member's_sign": {"agree": 3, "disagree": 0}, "on_each_pair's_order": {"agree": 3, "disagree": 0}, "mean_difference": -0.0767, "mean_absolute_difference_as_percent_of_the_mean_size": 8.8, "mean_absolute_difference_in_changes_between_members_as_percent_of_their_mean_size": 2.9}, "RPBE against HSE06": {"on_each_member's_sign": {"agree": 3, "disagree": 0}, "on_each_pair's_order": {"agree": 3, "disagree": 0}, "mean_difference": -0.117, "mean_absolute_difference_as_percent_of_the_mean_size": 13.4, "mean_absolute_difference_in_changes_between_members_as_percent_of_their_mean_size": 6.7}}}, {"quantity": "the reverse barrier, in eV", "methods_and_checks": ["Plane-wave PAW DFT, with waves that fade out about a cutoff of 510 eV and end at 561, the one k-point (¼, ¼, ¼) and 0.01 eV of Gaussian smearing. A learned potential proposed each route, and r²SCAN and HSE06 each relaxed its ends and its elastic band, unless a member's note says otherwise. The other hybrids are single points on HSE06's path, and the other functionals on r²SCAN's. Each member has its own lowest route, so the partner atoms can differ, as well as what the series changes. A route has a start and an end. Each is this route's own local minimum, with the reactants or the products side by side, and their lowest form can lie well under it. A site alone was relaxed once from the clean stack's structure, with no search for lower forms. Against 10 measured activation energies of H₂'s reaction with dangling bonds and of the H's loss, with zero-point terms, HSE06 was 0.35 eV off on average (16% of their size). That missed our marks, but beat predicting no change between like cases. The others' mean misses were: HISS 0.36 eV (17%), r²SCAN 0.39 eV (18%). At the Si and Ge of a channel, its barriers counted from H₂ in the gas were on average 0.33 eV too low (21%), and its energies to free an H atom 0.48 eV too high (18%). Some of the measured barriers count from H₂ dissolved in the oxide, which could move that first error by 0.1 eV (6%) either way. Those are all in Si, SiGe, SiC or SiO₂, and no other material's, passivant's or step's energy was checked. On SiO₂ on relaxed Si₀.₇₅Ge₀.₂₅(001): The alloy's order has two planes of pure Si and two of half Ge in turn, which a trend with depth will follow."], "members": [{"member": "HF", "note": "In HSE06 and r²SCAN the H that is given off ends bonded to Si15, and not as a free atom. In r²SCAN another route's end, with the products placed otherwise, lies 0.06 eV under this one's, so the barrier from there is that much higher.", "HSE06": 1.26, "HISS": 1.47, "LC-ωPBE": 1.56, "r²SCAN": 1.28, "r²SCAN+rVV10": 1.26, "RPBE": 1.13}, {"member": "H₂", "note": "In HSE06 and r²SCAN the H that is given off ends bonded to Si15, and not as a free atom. In r²SCAN another route's start, with the reactants placed otherwise, lies 0.62 eV under this one's, so the barrier from there is that much higher.", "HSE06": 0.95, "HISS": 1.15, "LC-ωPBE": 1.38, "r²SCAN": 0.88, "r²SCAN+rVV10": 0.87, "RPBE": 0.74}, {"member": "H₂O", "note": "In HSE06 and r²SCAN the H that is given off ends bonded to Si15, and not as a free atom. In HSE06 the program warned that an end may lie above its minimum, which would make the barrier from it too low. In HSE06 the path dips at least 0.15 eV under its start on that side of the top, so the barrier from that dip is higher. In r²SCAN another route's start, with the reactants placed otherwise, lies 0.15 eV under this one's, so the barrier from there is that much higher.", "HSE06": 0.69, "HISS": 0.87, "LC-ωPBE": 0.91, "r²SCAN": 0.68, "r²SCAN+rVV10": 0.67, "RPBE": 0.58}], "agreement": {"margin": 0.05, "all methods": {"on_each_member's_sign": {"agree": 3, "disagree": 0}, "on_each_pair's_order": {"agree": 3, "disagree": 0}}, "HISS against HSE06": {"on_each_member's_sign": {"agree": 3, "disagree": 0}, "on_each_pair's_order": {"agree": 3, "disagree": 0}, "mean_difference": 0.197, "mean_absolute_difference_as_percent_of_the_mean_size": 20.3, "mean_absolute_difference_in_changes_between_members_as_percent_of_their_mean_size": 5.3}, "LC-ωPBE against HSE06": {"on_each_member's_sign": {"agree": 3, "disagree": 0}, "on_each_pair's_order": {"agree": 3, "disagree": 0}, "mean_difference": 0.317, "mean_absolute_difference_as_percent_of_the_mean_size": 32.8, "mean_absolute_difference_in_changes_between_members_as_percent_of_their_mean_size": 36.8}, "r²SCAN against HSE06": {"on_each_member's_sign": {"agree": 3, "disagree": 0}, "on_each_pair's_order": {"agree": 3, "disagree": 0}, "mean_difference": -0.02, "mean_absolute_difference_as_percent_of_the_mean_size": 3.4, "mean_absolute_difference_in_changes_between_members_as_percent_of_their_mean_size": 15.8}, "r²SCAN+rVV10 against HSE06": {"on_each_member's_sign": {"agree": 3, "disagree": 0}, "on_each_pair's_order": {"agree": 3, "disagree": 0}, "mean_difference": -0.0333, "mean_absolute_difference_as_percent_of_the_mean_size": 3.4, "mean_absolute_difference_in_changes_between_members_as_percent_of_their_mean_size": 14.0}, "RPBE against HSE06": {"on_each_member's_sign": {"agree": 3, "disagree": 0}, "on_each_pair's_order": {"agree": 3, "disagree": 0}, "mean_difference": -0.15, "mean_absolute_difference_as_percent_of_the_mean_size": 15.5, "mean_absolute_difference_in_changes_between_members_as_percent_of_their_mean_size": 17.5}}}, {"quantity": "the reaction energy, in eV", "methods_and_checks": ["Plane-wave PAW DFT, with waves that fade out about a cutoff of 510 eV and end at 561, the one k-point (¼, ¼, ¼) and 0.01 eV of Gaussian smearing. A learned potential proposed each route, and r²SCAN and HSE06 each relaxed its ends and its elastic band, unless a member's note says otherwise. The other hybrids are single points on HSE06's path, and the other functionals on r²SCAN's. Each member has its own lowest route, so the partner atoms can differ, as well as what the series changes. A route has a start and an end. Each is this route's own local minimum, with the reactants or the products side by side, and their lowest form can lie well under it. A site alone was relaxed once from the clean stack's structure, with no search for lower forms. Against 10 measured activation energies of H₂'s reaction with dangling bonds and of the H's loss, with zero-point terms, HSE06 was 0.35 eV off on average (16% of their size). That missed our marks, but beat predicting no change between like cases. The others' mean misses were: HISS 0.36 eV (17%), r²SCAN 0.39 eV (18%). At the Si and Ge of a channel, its barriers counted from H₂ in the gas were on average 0.33 eV too low (21%), and its energies to free an H atom 0.48 eV too high (18%). Some of the measured barriers count from H₂ dissolved in the oxide, which could move that first error by 0.1 eV (6%) either way. Those are all in Si, SiGe, SiC or SiO₂, and no other material's, passivant's or step's energy was checked. On SiO₂ on relaxed Si₀.₇₅Ge₀.₂₅(001): The alloy's order has two planes of pure Si and two of half Ge in turn, which a trend with depth will follow."], "members": [{"member": "HF", "note": "In HSE06 and r²SCAN the H that is given off ends bonded to Si15, and not as a free atom. In r²SCAN another route's end, with the products placed otherwise, lies 0.06 eV under this one's, so the barrier from there is that much higher.", "HSE06": 0.06, "HISS": -0.01, "LC-ωPBE": -0.11, "r²SCAN": -0.02, "r²SCAN+rVV10": 0.0, "RPBE": 0.05}, {"member": "H₂", "note": "In HSE06 and r²SCAN the H that is given off ends bonded to Si15, and not as a free atom. In r²SCAN another route's start, with the reactants placed otherwise, lies 0.62 eV under this one's, so the barrier from there is that much higher.", "HSE06": -0.66, "HISS": -0.76, "LC-ωPBE": -0.88, "r²SCAN": -0.69, "r²SCAN+rVV10": -0.69, "RPBE": -0.6}, {"member": "H₂O", "note": "In HSE06 and r²SCAN the H that is given off ends bonded to Si15, and not as a free atom. In HSE06 the program warned that an end may lie above its minimum, which would make the barrier from it too low. In HSE06 the path dips at least 0.15 eV under its start on that side of the top, so the barrier from that dip is higher. In r²SCAN another route's start, with the reactants placed otherwise, lies 0.15 eV under this one's, so the barrier from there is that much higher.", "HSE06": 0.33, "HISS": 0.24, "LC-ωPBE": 0.1, "r²SCAN": 0.26, "r²SCAN+rVV10": 0.28, "RPBE": 0.38}], "agreement": {"margin": 0.05, "all methods": {"on_each_member's_sign": {"agree": 2, "disagree": 1}, "on_each_pair's_order": {"agree": 3, "disagree": 0}}, "HISS against HSE06": {"on_each_member's_sign": {"agree": 2, "disagree": 0, "too_close_to_tell": 1}, "on_each_pair's_order": {"agree": 3, "disagree": 0}, "mean_difference": -0.0867, "mean_absolute_difference_as_percent_of_the_mean_size": 24.8, "mean_absolute_difference_in_changes_between_members_as_percent_of_their_mean_size": 3.0}, "LC-ωPBE against HSE06": {"on_each_member's_sign": {"agree": 2, "disagree": 1}, "on_each_pair's_order": {"agree": 3, "disagree": 0}, "mean_difference": -0.207, "mean_absolute_difference_as_percent_of_the_mean_size": 59.0, "mean_absolute_difference_in_changes_between_members_as_percent_of_their_mean_size": 6.1}, "r²SCAN against HSE06": {"on_each_member's_sign": {"agree": 2, "disagree": 0, "too_close_to_tell": 1}, "on_each_pair's_order": {"agree": 3, "disagree": 0}, "mean_difference": -0.06, "mean_absolute_difference_as_percent_of_the_mean_size": 17.1, "mean_absolute_difference_in_changes_between_members_as_percent_of_their_mean_size": 5.1}, "r²SCAN+rVV10 against HSE06": {"on_each_member's_sign": {"agree": 2, "disagree": 0, "too_close_to_tell": 1}, "on_each_pair's_order": {"agree": 3, "disagree": 0}, "mean_difference": -0.0467, "mean_absolute_difference_as_percent_of_the_mean_size": 13.3, "mean_absolute_difference_in_changes_between_members_as_percent_of_their_mean_size": 3.0}, "RPBE against HSE06": {"on_each_member's_sign": {"agree": 2, "disagree": 0, "too_close_to_tell": 1}, "on_each_pair's_order": {"agree": 3, "disagree": 0}, "mean_difference": 0.0333, "mean_absolute_difference_as_percent_of_the_mean_size": 11.4, "mean_absolute_difference_in_changes_between_members_as_percent_of_their_mean_size": 7.1}}}, {"quantity": "the top's height over the separated reactants, with the site neutral, any molecule in the gas and any carrier at the band edge of Si₀.₇₅Ge₀.₂₅, in eV", "methods_and_checks": ["Plane-wave PAW DFT, with waves that fade out about a cutoff of 510 eV and end at 561, the one k-point (¼, ¼, ¼) and 0.01 eV of Gaussian smearing. A learned potential proposed each route, and r²SCAN and HSE06 each relaxed its ends and its elastic band, unless a member's note says otherwise. The other hybrids are single points on HSE06's path, and the other functionals on r²SCAN's. Each member has its own lowest route, so the partner atoms can differ, as well as what the series changes. A route has a start and an end. Each is this route's own local minimum, with the reactants or the products side by side, and their lowest form can lie well under it. A site alone was relaxed once from the clean stack's structure, with no search for lower forms. Against 10 measured activation energies of H₂'s reaction with dangling bonds and of the H's loss, with zero-point terms, HSE06 was 0.35 eV off on average (16% of their size). That missed our marks, but beat predicting no change between like cases. The others' mean misses were: HISS 0.36 eV (17%), r²SCAN 0.39 eV (18%). At the Si and Ge of a channel, its barriers counted from H₂ in the gas were on average 0.33 eV too low (21%), and its energies to free an H atom 0.48 eV too high (18%). Some of the measured barriers count from H₂ dissolved in the oxide, which could move that first error by 0.1 eV (6%) either way. Those are all in Si, SiGe, SiC or SiO₂, and no other material's, passivant's or step's energy was checked. On SiO₂ on relaxed Si₀.₇₅Ge₀.₂₅(001): The alloy's order has two planes of pure Si and two of half Ge in turn, which a trend with depth will follow."], "members": [{"member": "HF", "note": "In HSE06 and r²SCAN the H that is given off ends bonded to Si15, and not as a free atom. In r²SCAN another route's end, with the products placed otherwise, lies 0.06 eV under this one's, so the barrier from there is that much higher.", "HSE06": 1.34, "HISS": 1.46, "LC-ωPBE": 1.47, "r²SCAN": 1.09, "r²SCAN+rVV10": 0.94, "RPBE": 1.49}, {"member": "H₂", "note": "In HSE06 and r²SCAN the H that is given off ends bonded to Si15, and not as a free atom. In r²SCAN another route's start, with the reactants placed otherwise, lies 0.62 eV under this one's, so the barrier from there is that much higher.", "HSE06": 1.07, "HISS": 1.19, "LC-ωPBE": 1.35, "r²SCAN": 0.96, "r²SCAN+rVV10": 0.87, "RPBE": 1.2}, {"member": "H₂O", "note": "In HSE06 and r²SCAN the H that is given off ends bonded to Si15, and not as a free atom. In HSE06 the program warned that an end may lie above its minimum, which would make the barrier from it too low. In HSE06 the path dips at least 0.15 eV under its start on that side of the top, so the barrier from that dip is higher. In r²SCAN another route's start, with the reactants placed otherwise, lies 0.15 eV under this one's, so the barrier from there is that much higher.", "HSE06": 1.18, "HISS": 1.27, "LC-ωPBE": 1.24, "r²SCAN": 0.89, "r²SCAN+rVV10": 0.69, "RPBE": 1.46}], "agreement": {"margin": 0.05, "all methods": {"on_each_member's_sign": {"agree": 3, "disagree": 0}, "on_each_pair's_order": {"agree": 1, "disagree": 1, "too_close_to_tell": 1}}, "HISS against HSE06": {"on_each_member's_sign": {"agree": 3, "disagree": 0}, "on_each_pair's_order": {"agree": 3, "disagree": 0}, "mean_difference": 0.11, "mean_absolute_difference_as_percent_of_the_mean_size": 9.2, "mean_absolute_difference_in_changes_between_members_as_percent_of_their_mean_size": 11.1}, "LC-ωPBE against HSE06": {"on_each_member's_sign": {"agree": 3, "disagree": 0}, "on_each_pair's_order": {"agree": 2, "disagree": 1}, "mean_difference": 0.157, "mean_absolute_difference_as_percent_of_the_mean_size": 13.1, "mean_absolute_difference_in_changes_between_members_as_percent_of_their_mean_size": 81.5}, "r²SCAN against HSE06": {"on_each_member's_sign": {"agree": 3, "disagree": 0}, "on_each_pair's_order": {"agree": 2, "disagree": 1}, "mean_difference": -0.217, "mean_absolute_difference_as_percent_of_the_mean_size": 18.1, "mean_absolute_difference_in_changes_between_members_as_percent_of_their_mean_size": 66.7}, "r²SCAN+rVV10 against HSE06": {"on_each_member's_sign": {"agree": 3, "disagree": 0}, "on_each_pair's_order": {"agree": 2, "disagree": 1}, "mean_difference": -0.363, "mean_absolute_difference_as_percent_of_the_mean_size": 30.4, "mean_absolute_difference_in_changes_between_members_as_percent_of_their_mean_size": 107.4}, "RPBE against HSE06": {"on_each_member's_sign": {"agree": 3, "disagree": 0}, "on_each_pair's_order": {"agree": 2, "disagree": 0, "too_close_to_tell": 1}, "mean_difference": 0.187, "mean_absolute_difference_as_percent_of_the_mean_size": 15.6, "mean_absolute_difference_in_changes_between_members_as_percent_of_their_mean_size": 55.6}}}, {"quantity": "the reaction energy between the separated reactants and products, in eV", "methods_and_checks": ["Plane-wave PAW DFT, with waves that fade out about a cutoff of 510 eV and end at 561, the one k-point (¼, ¼, ¼) and 0.01 eV of Gaussian smearing. A learned potential proposed each route, and r²SCAN and HSE06 each relaxed its ends and its elastic band, unless a member's note says otherwise. The other hybrids are single points on HSE06's path, and the other functionals on r²SCAN's. Each member has its own lowest route, so the partner atoms can differ, as well as what the series changes. A route has a start and an end. Each is this route's own local minimum, with the reactants or the products side by side, and their lowest form can lie well under it. A site alone was relaxed once from the clean stack's structure, with no search for lower forms. Against 10 measured activation energies of H₂'s reaction with dangling bonds and of the H's loss, with zero-point terms, HSE06 was 0.35 eV off on average (16% of their size). That missed our marks, but beat predicting no change between like cases. The others' mean misses were: HISS 0.36 eV (17%), r²SCAN 0.39 eV (18%). At the Si and Ge of a channel, its barriers counted from H₂ in the gas were on average 0.33 eV too low (21%), and its energies to free an H atom 0.48 eV too high (18%). Some of the measured barriers count from H₂ dissolved in the oxide, which could move that first error by 0.1 eV (6%) either way. Those are all in Si, SiGe, SiC or SiO₂, and no other material's, passivant's or step's energy was checked. On SiO₂ on relaxed Si₀.₇₅Ge₀.₂₅(001): The alloy's order has two planes of pure Si and two of half Ge in turn, which a trend with depth will follow."], "members": [{"member": "HF", "note": "In HSE06 and r²SCAN the H that is given off ends bonded to Si15, and not as a free atom. In r²SCAN another route's end, with the products placed otherwise, lies 0.06 eV under this one's, so the barrier from there is that much higher.", "HSE06": 1.21, "HISS": 1.11, "LC-ωPBE": 1.05, "r²SCAN": 1.1, "r²SCAN+rVV10": 1.01, "RPBE": 1.45}, {"member": "H₂", "note": "In HSE06 and r²SCAN the H that is given off ends bonded to Si15, and not as a free atom. In r²SCAN another route's start, with the reactants placed otherwise, lies 0.62 eV under this one's, so the barrier from there is that much higher.", "HSE06": 1.25, "HISS": 1.16, "LC-ωPBE": 1.11, "r²SCAN": 1.35, "r²SCAN+rVV10": 1.31, "RPBE": 1.5}], "agreement": {"margin": 0.05, "all methods": {"on_each_member's_sign": {"agree": 2, "disagree": 0}, "on_each_pair's_order": {"agree": 0, "disagree": 0, "too_close_to_tell": 1}}, "HISS against HSE06": {"on_each_member's_sign": {"agree": 2, "disagree": 0}, "on_each_pair's_order": {"agree": 0, "disagree": 0, "too_close_to_tell": 1}, "mean_difference": -0.095, "mean_absolute_difference_as_percent_of_the_mean_size": 7.7, "mean_absolute_difference_in_changes_between_members_as_percent_of_their_mean_size": null}, "LC-ωPBE against HSE06": {"on_each_member's_sign": {"agree": 2, "disagree": 0}, "on_each_pair's_order": {"agree": 0, "disagree": 0, "too_close_to_tell": 1}, "mean_difference": -0.15, "mean_absolute_difference_as_percent_of_the_mean_size": 12.2, "mean_absolute_difference_in_changes_between_members_as_percent_of_their_mean_size": null}, "r²SCAN against HSE06": {"on_each_member's_sign": {"agree": 2, "disagree": 0}, "on_each_pair's_order": {"agree": 0, "disagree": 0, "too_close_to_tell": 1}, "mean_difference": -0.005, "mean_absolute_difference_as_percent_of_the_mean_size": 8.5, "mean_absolute_difference_in_changes_between_members_as_percent_of_their_mean_size": null}, "r²SCAN+rVV10 against HSE06": {"on_each_member's_sign": {"agree": 2, "disagree": 0}, "on_each_pair's_order": {"agree": 0, "disagree": 0, "too_close_to_tell": 1}, "mean_difference": -0.07, "mean_absolute_difference_as_percent_of_the_mean_size": 10.6, "mean_absolute_difference_in_changes_between_members_as_percent_of_their_mean_size": null}, "RPBE against HSE06": {"on_each_member's_sign": {"agree": 2, "disagree": 0}, "on_each_pair's_order": {"agree": 0, "disagree": 0, "too_close_to_tell": 1}, "mean_difference": 0.245, "mean_absolute_difference_as_percent_of_the_mean_size": 19.9, "mean_absolute_difference_in_changes_between_members_as_percent_of_their_mean_size": null}}}]}